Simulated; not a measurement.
{"formula": "CaGeO3", "space_group": "Pnma", "property": "the elastic constants, and the bulk, shear and Young's moduli", "method": {"name": "small strains, starting from the crystal as relaxed in r²SCAN+D3", "program": "our DFT code", "run_in": "r²SCAN+D3", "as_run": ["Our DFT code strained the relaxed crystal, in r²SCAN+D3."], "in_general": "The cell is strained slightly along each independent direction, its atoms are relaxed, and the elastic constants are read from the stresses, in the ground state's own method and magnetic order. The moduli are Hill's means for a dense polycrystal at 0 K. They say how a perfect crystal gives at first, and nothing of when it yields or breaks. Our DFT code, VASP or ABINIT gives the forces and stresses, and our own scripts fit the constants to them. Outside our DFT code they also relax the atoms, and they correct VASP's stress for its cutoff."}, "notes": ["Our DFT code strained the relaxed crystal, in r²SCAN+D3."], "structure": {"cell": {"a": 5.267, "b": 7.426, "c": 5.245}, "sites": [["Ca", "4c", 0.0345, 0.25, 0.4931], ["Ge", "4a", 0, 0, 0], ["O", "4c", 0.4887, 0.25, 0.5676], ["O", "8d", 0.2145, 0.5351, 0.7137]], "relaxed_in": "r²SCAN+D3", "starting_structure": "a calculated one from the Materials Project"}, "values": {"bulk_modulus_in_GPa": 204, "shear_modulus_in_GPa": 119, "Young's_modulus_in_GPa": 299}, "notes_on_the_results": {"notes": ["Elastic constants in GPa (atoms relaxed under strains of about 1%, x along a and y in the plane of a and b): C₁₁ = 349, C₁₂ = 130, C₁₃ = 117, C₂₂ = 342, C₂₃ = 150, C₃₃ = 355, C₄₄ = 136, C₅₅ = 98.3, C₆₆ = 152.", "A polycrystal, by Hill's mean: bulk modulus 204 GPa, shear modulus 119 GPa, Young's modulus 299 GPa, Poisson's ratio 0.26."]}, "run_times": {"this_calculation": ["Our DFT code, r²SCAN+D3 relaxation in a fixed cell for the elastic constants, 7 runs (20 atoms, 96 k-points): from 8 s (3 steps) to 14 s (4 steps) on 16 vCPUs, summing to 74 s."]}}